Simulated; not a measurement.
{"material": "amorphous SiO₂/largely crystalline HfO₂ with an oxide layer of 50% Rb and 50% Ta", "family": "dipole layers between amorphous silica and largely crystalline hafnia", "design": {"dopant": "Rb", "codopant": "Ta", "share": 50}, "added_cations_1e14_per_cm2": {"Rb": 3.63, "Ta": 3.63}, "method": "Learned potentials made this structure. NEP89 quenched the two films, and PET-MAD relaxed them, and then, with every mass set to 25 u, melted the middle of the stack at 5000 K, held it at 3200 K for 4.5 ps, cooled it to 1400 K in 9 ps and then to 100 K, and relaxed it. r²SCAN at 500 eV (PAW, Γ point, dipole correction) then relaxed it for up to 12 steps, towards 0.12 eV/Å. Atoms tagged 0 stayed where the potentials put them, and those tagged 2 moved as one body. The undoped stacks' and crystalline oxides' values were calculated beforehand in the DFT code, with the same PAW files. A threshold shift is the vacuum step of a blank, which is the same stack with a layer of HfO₂, less this stack's.", "check_against_measurements": "This method missed its check: for six elements, differences between mean shifts were 0.32 V off, where 0.25 was allowed and predicting no change gives 0.44. That supports a large change's direction, and not its size. The other quantities are unchecked. No measured shift was compared for Rb.", "limits": "There is no silicon channel, gate metal or fixed charge, and the layer was put at the interface by hand. The potentials have no explicit long-range electrostatics. PET-MAD's energies favour large dipoles more than r²SCAN's do, so it probably exaggerates differences between layers. The slab's free faces can set its gap. The melt's height is fixed by an assumed volume for each oxide, which the added thickness mostly repeats.", "note": "This is one small glass. Its step scatters from glass to glass by 0.6 to 1.2 V, depending on the layer, so only the mean of many is a prediction. A state's shares are as the DFT code divides it among the atoms, and another division would give other shares.", "zero_of_the_shifts": "The blank only adds HfO₂ to HfO₂, which should shift nothing, yet its vacuum step lies 0.26 ± 0.05 V from that of the stack with no layer, for an unknown cause. So the zero of these shifts is unsure by about that much, and those from the blank were mostly more negative than the measured ones.", "threshold_shift_of_all_cells_V": {"mean": -1.18, "standard_error": 0.084, "cells": 128, "mean_from_the_stack_with_no_layer": -0.916}, "r2SCAN": {"vacuum_step_hafnia_less_silica_eV": -0.686, "slab_gap_eV": 3.862, "highest_filled_state_shares": {"Si": 0.05, "O": 0.93, "Hf": 0.0, "Rb": 0.02, "Ta": 0.0}, "lowest_empty_state_shares": {"Si": 0.0, "O": 0.37, "Hf": 0.15, "Rb": 0.0, "Ta": 0.48}, "threshold_shift_V": -1.098, "largest_force_left_eV_per_angstrom": 0.12, "dopants": {"Rb": {"effective_coordination_number": 5.62, "oxygen_bond_angstrom": 2.908, "share_of_its_oxygens_on_Si": 0.55, "share_of_its_oxygens_on_Hf": 0.3}, "Ta": {"effective_coordination_number": 5.11, "oxygen_bond_angstrom": 1.936, "share_of_its_oxygens_on_Si": 0.11, "share_of_its_oxygens_on_Hf": 0.74}}, "Si_O_Si_bridges": 44, "oxygens_on_one_Si": 8, "O_O_bonds": 0}, "structure_from_the_learned_potentials": {"cell_angstrom": [10.5, 10.5, 30.0], "elements": "Si Si Si O O Si O Si O O O O O Si O Si O Si O O O Si O O Si O O O O O Si Si Si O Si Si O Si O O O O Si O Si O O O O O Si Si O O O Si Si O O O Si O O Si O O O O O O O O O O Hf O Hf Hf Hf O O Hf O O O O O O Hf Hf O Hf Hf O O Hf Hf O O Hf Hf Hf O O O Hf O Hf O Hf Hf O O O O O Hf O O Hf O O O O O O O O O O Hf O O O O O Hf O O Hf O O O Hf Rb O Ta Ta Rb O O O O O O Rb O O Rb Ta O Ta O O", "tags": "01111111100001010101110111110010001100111110011111000000000100001001011121112222112112211221212212122121211122121112112211112121121122212122222111111111111111111111", "positions_angstrom": [[6.223, 4.49, 6.806], [6.575, 4.2, 9.931], [8.835, 2.431, 10.915], [3.761, 3.138, 12.534], [10.034, 1.001, 18.882], [0.357, 5.581, 11.352], [0.646, 5.136, 9.781], [6.884, 7.22, 17.324], [1.548, 4.756, 12.216], [4.187, 0.811, 6.156], [7.568, 8.087, 6.258], [6.368, 3.982, 8.334], [7.666, 4.291, 6.058], [3.779, 7.234, 11.26], [9.73, 7.758, 7.739], [4.876, 2.298, 11.654], [4.166, 2.169, 8.35], [6.725, 10.429, 12.602], [9.373, 4.705, 7.993], [9.434, 1.747, 12.261], [0.259, 9.856, 11.557], [9.838, 0.207, 12.661], [4.89, 8.663, 6.611], [4.353, 5.273, 16.979], [5.47, 9.229, 15.327], [6.596, 5.786, 10.213], [5.34, 7.801, 11.329], [6.685, 9.945, 11.036], [3.679, 10.112, 8.449], [10.27, 10.38, 7.466], [7.367, 10.472, 9.651], [9.988, 9.17, 8.48], [6.169, 7.696, 7.066], [6.127, 0.39, 8.631], [5.676, 7.058, 9.885], [3.0, 4.611, 12.886], [9.416, 6.224, 5.709], [9.2, 7.764, 6.204], [10.148, 2.945, 10.235], [3.705, 6.019, 12.356], [0.196, 0.203, 14.012], [9.54, 5.337, 12.149], [1.113, 8.664, 10.748], [8.571, 9.499, 9.157], [10.389, 3.931, 9.005], [4.069, 6.659, 9.715], [8.113, 1.336, 9.997], [7.808, 3.665, 10.818], [0.522, 7.236, 11.177], [6.003, 9.527, 13.728], [9.216, 4.729, 6.363], [3.746, 9.859, 6.829], [6.428, 7.874, 8.69], [5.076, 3.48, 6.201], [2.205, 9.547, 6.289], [0.645, 10.102, 6.133], [0.906, 2.618, 6.464], [0.977, 9.071, 9.1], [0.717, 1.18, 5.661], [5.35, 3.444, 10.649], [3.995, 2.358, 6.73], [5.842, 6.102, 6.768], [2.51, 2.918, 6.338], [4.596, 0.791, 9.112], [4.292, 1.078, 10.699], [0.59, 2.769, 8.084], [10.373, 3.712, 5.787], [2.693, 8.474, 11.253], [10.183, 8.895, 5.438], [1.148, 10.043, 17.193], [5.996, 1.458, 12.572], [4.61, 6.179, 20.857], [9.804, 4.751, 22.74], [10.044, 8.99, 18.976], [8.148, 4.975, 18.995], [4.621, 3.495, 20.622], [1.055, 0.616, 23.033], [6.304, 8.524, 24.13], [2.8, 3.278, 24.132], [6.304, 9.998, 22.741], [1.057, 3.388, 20.376], [9.754, 2.253, 20.477], [6.304, 2.026, 22.547], [4.496, 0.928, 20.969], [8.088, 0.897, 20.86], [4.552, 1.981, 24.505], [1.054, 1.986, 24.505], [2.745, 6.18, 18.977], [6.376, 2.32, 20.262], [9.804, 3.28, 24.132], [2.805, 10.001, 22.746], [9.846, 7.51, 20.424], [6.301, 3.276, 24.132], [8.161, 8.702, 20.683], [1.054, 7.234, 24.506], [9.807, 8.529, 24.134], [2.799, 7.506, 20.491], [2.804, 2.028, 22.547], [7.652, 5.804, 17.176], [4.554, 0.614, 23.032], [4.552, 5.862, 23.025], [4.343, 10.225, 19.381], [6.307, 7.274, 22.543], [2.608, 0.94, 19.03], [8.05, 1.981, 24.503], [2.914, 2.396, 20.381], [5.95, 0.06, 16.168], [4.591, 5.031, 19.148], [8.055, 7.231, 24.499], [1.053, 5.867, 23.029], [8.212, 10.003, 18.986], [1.05, 4.428, 24.559], [1.111, 8.697, 20.744], [0.957, 0.807, 20.909], [5.11, 1.537, 18.69], [4.552, 4.422, 24.553], [1.134, 4.905, 18.996], [1.07, 6.128, 20.902], [9.81, 2.03, 22.549], [2.805, 8.526, 24.132], [8.792, 0.075, 16.83], [7.94, 6.189, 20.658], [2.756, 8.958, 18.941], [6.325, 3.958, 18.791], [8.052, 4.424, 24.555], [7.872, 8.284, 17.966], [9.806, 10.001, 22.745], [5.837, 6.851, 18.64], [9.634, 3.554, 18.468], [6.303, 4.748, 22.74], [6.315, 7.81, 20.468], [7.51, 1.492, 18.481], [4.555, 7.229, 24.499], [2.803, 7.278, 22.545], [9.815, 7.28, 22.546], [4.473, 8.703, 20.801], [8.053, 5.863, 23.028], [6.22, 9.603, 19.294], [2.801, 4.75, 22.744], [8.054, 0.612, 23.032], [4.556, 9.671, 24.557], [8.053, 9.673, 24.558], [1.056, 9.676, 24.562], [5.989, 1.84, 16.931], [2.238, 7.494, 16.456], [4.215, 2.519, 16.187], [3.15, 4.069, 16.413], [10.357, 10.058, 15.864], [2.946, 0.38, 13.629], [1.4, 4.655, 16.944], [10.15, 8.348, 15.43], [6.229, 7.869, 15.95], [2.918, 4.558, 14.516], [8.109, 3.467, 20.546], [3.922, 9.072, 15.27], [10.038, 4.435, 14.691], [7.719, 2.732, 16.218], [0.028, 1.903, 16.07], [7.842, 7.126, 13.232], [9.156, 2.062, 17.235], [9.958, 6.087, 18.936], [1.124, 10.098, 19.283], [8.32, 10.145, 12.949], [3.035, 3.673, 18.622]]}, "structure_after_r2SCAN": {"cell_angstrom": [10.5, 10.5, 30.0], "elements": "Si Si Si O O Si O Si O O O O O Si O Si O Si O O O Si O O Si O O O O O Si Si Si O Si Si O Si O O O O Si O Si O O O O O Si Si O O O Si Si O O O Si O O Si O O O O O O O O O O Hf O Hf Hf Hf O O Hf O O O O O O Hf Hf O Hf Hf O O Hf Hf O O Hf Hf Hf O O O Hf O Hf O Hf Hf O O O O O Hf O O Hf O O O O O O O O O O Hf O O O O O Hf O O Hf O O O Hf Rb O Ta Ta Rb O O O O O O Rb O O Rb Ta O Ta O O", "tags": "01111111100001010101110111110010001100111110011111000000000100001001011121112222112112211221212212122121211122121112112211112121121122212122222111111111111111111111", "positions_angstrom": [[6.223, 4.49, 6.806], [6.53, 4.214, 9.928], [8.806, 2.447, 10.867], [3.668, 3.178, 12.45], [9.811, 1.141, 18.572], [0.296, 5.632, 11.247], [0.646, 5.179, 9.697], [6.684, 7.314, 17.077], [1.43, 4.746, 12.1], [4.187, 0.811, 6.156], [7.568, 8.087, 6.258], [6.368, 3.982, 8.334], [7.666, 4.291, 6.058], [3.738, 7.306, 11.201], [9.73, 7.758, 7.739], [4.812, 2.333, 11.616], [4.166, 2.169, 8.35], [6.665, 10.502, 12.544], [9.373, 4.705, 7.993], [9.373, 1.754, 12.215], [0.148, 9.862, 11.444], [9.766, 0.202, 12.562], [4.89, 8.663, 6.611], [4.148, 5.414, 16.708], [5.258, 9.343, 15.125], [6.553, 5.795, 10.215], [5.314, 7.827, 11.314], [6.686, 10.01, 10.993], [3.679, 10.112, 8.449], [10.27, 10.38, 7.466], [7.384, 10.5, 9.614], [9.988, 9.17, 8.48], [6.169, 7.696, 7.066], [6.127, 0.39, 8.631], [5.656, 7.078, 9.877], [2.889, 4.648, 12.745], [9.416, 6.224, 5.709], [9.2, 7.764, 6.204], [10.142, 3.002, 10.265], [3.597, 6.052, 12.238], [0.169, 0.143, 13.871], [9.424, 5.428, 11.955], [1.106, 8.698, 10.728], [8.571, 9.499, 9.157], [10.389, 3.931, 9.005], [4.048, 6.738, 9.656], [8.172, 1.361, 9.881], [7.741, 3.638, 10.818], [0.56, 7.261, 11.157], [5.892, 9.584, 13.59], [9.216, 4.729, 6.363], [3.746, 9.859, 6.829], [6.428, 7.874, 8.69], [5.076, 3.48, 6.201], [2.205, 9.547, 6.289], [0.645, 10.102, 6.133], [0.906, 2.618, 6.464], [0.977, 9.071, 9.1], [0.717, 1.18, 5.661], [5.282, 3.48, 10.613], [3.995, 2.358, 6.73], [5.842, 6.102, 6.768], [2.51, 2.918, 6.338], [4.596, 0.791, 9.112], [4.272, 1.088, 10.683], [0.59, 2.769, 8.084], [10.373, 3.712, 5.787], [2.682, 8.558, 11.215], [10.183, 8.895, 5.438], [0.934, 10.106, 16.898], [5.97, 1.542, 12.527], [4.375, 6.35, 20.54], [9.569, 4.929, 22.405], [9.806, 9.145, 18.666], [7.92, 5.113, 18.681], [4.382, 3.652, 20.323], [0.82, 0.794, 22.698], [6.069, 8.702, 23.794], [2.565, 3.456, 23.797], [6.069, 10.176, 22.405], [0.821, 3.537, 20.035], [9.527, 2.415, 20.144], [6.068, 2.204, 22.212], [4.25, 1.077, 20.638], [7.852, 1.061, 20.524], [4.317, 2.159, 24.17], [0.819, 2.164, 24.17], [2.524, 6.309, 18.668], [6.142, 2.485, 19.962], [9.569, 3.458, 23.797], [2.57, 10.179, 22.411], [9.591, 7.67, 20.094], [6.066, 3.454, 23.796], [7.93, 8.889, 20.421], [0.819, 7.412, 24.17], [9.572, 8.706, 23.799], [2.579, 7.665, 20.16], [2.569, 2.206, 22.211], [7.428, 5.903, 16.841], [4.319, 0.792, 22.696], [4.316, 6.04, 22.69], [4.12, 10.369, 19.048], [6.072, 7.452, 22.208], [2.378, 1.078, 18.685], [7.815, 2.159, 24.168], [2.686, 2.523, 20.058], [5.666, 0.211, 15.95], [4.376, 5.179, 18.863], [7.82, 7.409, 24.164], [0.818, 6.045, 22.694], [7.974, 10.163, 18.713], [0.815, 4.606, 24.223], [0.884, 8.868, 20.429], [0.748, 0.983, 20.578], [4.879, 1.705, 18.407], [4.317, 4.6, 24.218], [0.887, 5.073, 18.697], [0.83, 6.308, 20.562], [9.575, 2.208, 22.213], [2.57, 8.704, 23.797], [8.519, 0.17, 16.574], [7.712, 6.357, 20.335], [2.538, 9.09, 18.615], [6.094, 4.084, 18.466], [7.817, 4.602, 24.219], [7.666, 8.315, 17.826], [9.571, 10.179, 22.41], [5.618, 6.932, 18.353], [9.376, 3.679, 18.132], [6.068, 4.926, 22.405], [6.108, 7.972, 20.141], [7.284, 1.651, 18.166], [4.32, 7.407, 24.163], [2.568, 7.456, 22.21], [9.58, 7.458, 22.211], [4.255, 8.867, 20.465], [7.818, 6.041, 22.692], [5.991, 9.746, 18.937], [2.566, 4.928, 22.408], [7.819, 0.79, 22.697], [4.321, 9.849, 24.222], [7.817, 9.851, 24.222], [0.821, 9.854, 24.227], [5.769, 2.014, 16.661], [1.997, 7.554, 16.06], [3.978, 2.639, 15.929], [2.927, 4.185, 16.243], [10.083, 10.07, 15.652], [2.732, 0.898, 14.1], [1.149, 4.801, 16.669], [9.813, 8.364, 15.244], [6.038, 8.017, 15.751], [2.732, 4.641, 14.351], [7.886, 3.633, 20.228], [3.717, 9.155, 15.022], [9.846, 4.483, 14.441], [7.499, 2.836, 15.869], [-0.202, 1.953, 15.769], [7.742, 7.178, 13.279], [8.917, 2.173, 16.92], [9.713, 6.221, 18.621], [0.902, 10.237, 18.986], [8.25, 10.194, 12.94], [2.82, 3.794, 18.318]]}, "run_times": ["melt and quench of 2 cells with the learned potential PET-MAD, 64 runs (164 atoms): 2,657 to 6,683 s each on 4 vCPUs (AMD EPYC, Intel Xeon).", "r²SCAN relaxation, 128 runs (164 atoms): 102 to 1,099 s each on 16 vCPUs (AMD EPYC, Intel Xeon).", "HSE06 single point, 4 runs (164 atoms): 450 to 1,037 s each on 16 vCPUs (AMD EPYC, Intel Xeon)."]}